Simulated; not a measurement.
{"formula": "TaI2Cl3", "space_group": "P-1", "property": "point defect", "of": {"defect": "Cl vacancy", "site": ["Cl", "2i", 0.2706, 0.0045, 0.2522]}, "method": {"name": "HSE06 supercell at one k-point, with the atoms held where r²SCAN+rVV10 left them after a search in PBEsol, and corrected for its size", "program": "VASP 6.6.1, with our DFT code for the band gap and the permittivities, and pydefect 0.10.1 for the correction", "known_error": "Seven anion vacancies' levels were 0.5 eV from measured ones on average."}, "notes": ["The remaining notes are on the crystal's structure and ground state.", "With spin–orbit coupling a gap in r²SCAN+rVV10 is usually too narrow, so it needn't be nearer the real one than the gap without."], "caution": "Some of these results are doubtful; see the notes after them.", "values": {"host_band_gap_eV": 2.44, "stable_charges": [1, 0], "further_charges_may_be_stable": true, "transition_levels": [{"charges": "+1/0", "above_valence_band_eV": 1.58, "below_conduction_band_eV": 0.86}]}, "structure": {"cell": {"a": 6.223, "b": 6.971, "c": 10.429, "alpha": 109.41, "beta": 91.84, "gamma": 112.48}, "sites": [["Ta", "2i", 0.1092, 0.2384, 0.2195], ["I", "2i", 0.2911, 0.1741, 0.9622], ["I", "2i", 0.4962, 0.6072, 0.3456], ["Cl", "2i", 0.0983, 0.783, 0.6057], ["Cl", "2i", 0.0779, 0.5803, 0.8567], ["Cl", "2i", 0.2706, 0.0045, 0.2522]], "relaxed_in": "r²SCAN+rVV10", "starting_structure": "a calculated one from the Open Quantum Materials Database"}, "ground_state": {"method": "r²SCAN+rVV10", "program": "our DFT code", "energy_above_hull_meV_per_atom": 15, "magnetic_order": "none"}, "notes_on_the_results": {"notes": ["Charges from +1 to −1 were calculated, in a supercell of 48 atoms whose images lie 12.0 Å apart. There, at one mean-value k-point, away from Γ, VASP relaxed six defect structures with PBEsol, and then, with r²SCAN+rVV10, the best at each charge that the defect held. A relaxation stops, often at its first step in the second functional, once it is predicted to gain under 4 meV more in the first or 8 meV in the second, and that gain is counted. One that runs out of steps may have up to 50 meV left. The size correction (after Kumagai and Oba) uses a static permittivity of 4.9 to 8.1 by axis. Of three sites it is on the one that is lowest at a charge of +1, by 0.02 and 0.03 eV in PBEsol. Its other charges were started only there, and on another site its levels may differ.", "VASP then ran HSE06 on two of the defect's structures and on the perfect cell, with the atoms held. Those are the states that were stable in r²SCAN or might become so, and the hybrid hasn't tested any other charge. The valence-band top is the perfect cell's highest level, moved by r²SCAN's step from its k-point to the true top, and the gap of 2.4 eV is HSE06's by our DFT code. These values leave out spin–orbit coupling, which narrows the ground state's gap by 0.23 eV.", "As the Fermi level rises through the gap, the defect's charge seems to go from +1 to 0. (+1/0) lies 1.58 eV above the valence-band top and 0.86 eV below the conduction-band bottom. No negative state was found to be stable in the gap.", "Counting from the valence-band top, the study from r²SCAN+rVV10's energies, in the same gap, has (+1/0) at 1.64 eV.", "At a charge of +1, its nearest Ta (at first 2.32 Å away) moves about 0.4 Å outwards. At a charge of 0, with one unpaired electron and 78% of the atoms' spin on one Ta, its nearest Ta (at first 2.32 Å away) moves about 0.35 Å outwards.", "The study in r²SCAN has these doubts, which the hybrid hasn't tested. A separate search, for the crystal's doping limits, found this defect lower, with a formation energy at the valence-band top of 3.27 eV at a charge of −1, though perhaps on another site. So a stable charge or a level may be missing or wrong here.", "HSE06 often makes so wide a gap too narrow, by a few tenths of an eV or, in the widest, by over 2 eV, so levels may lie further from one edge or both than is given, and one just inside the true gap may be missed.", "The remaining notes are on the crystal's structure and ground state.", "The crystal's relaxation moved far from the starting structure.", "In our tests on crystals of molecules, so narrow a gap in r²SCAN+rVV10 was typically 25 to 40% narrower than HSE06's."]}, "run_times": {"this_property": ["Our DFT code, r²SCAN single point (12 atoms, 24 k-points): 11 s on 4 vCPUs (Intel Xeon).", "Our DFT code, r²SCAN single point (12 atoms, 120 k-points): 15 s on 16 vCPUs (Intel Xeon).", "Our DFT code, r²SCAN single point with band energies, 2 runs (12 atoms, 24 k-points): 10 s (bands at 38 k-points) and 11 s (bands at 77 k-points) on 16 vCPUs (Intel Xeon).", "Our DFT code, r²SCAN single point with band energies, 2 runs (12 atoms): 17 s (24 k-points, bands at 15 k-points) and 36 s (60 k-points, bands at 4 k-points) on 4 vCPUs (Intel Xeon).", "Our DFT code, HSE06 single point with band energies (12 atoms, 24 k-points, bands at 3 k-points): 4.4 min on 16 vCPUs (Intel Xeon).", "Our DFT code, r²SCAN DFPT Γ-point phonons, permittivity and Born charges with their ground state (12 atoms, 48 k-points, further k-points of its own for the field's response): 78 s on 16 vCPUs (Intel Xeon).", "pydefect, finite-size charge corrections, 6 runs: 2 s each on 4 vCPUs, summing to 12 s.", "Its runs, timed or not, include those on the perfect crystal, and the semilocal search for the defect's structures."]}}